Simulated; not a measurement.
{"formula": "Cs2SrHgCl6", "space_group": "Fm-3m", "property": "band gap", "method": {"name": "HSE06, without phonons or spin–orbit coupling, but for the values that name the coupling", "program": "dft"}, "notes": ["The change that spin–orbit coupling makes to the gap is from HSE06 made self-consistent with it."], "structure": {"cell": {"a": 10.898}, "sites": [["Cs", "8c", 0.25, 0.25, 0.25], ["Sr", "4a", 0, 0, 0], ["Hg", "4b", 0.5, 0.5, 0.5], ["Cl", "24e", 0.2576, 0, 0]], "relaxed_in": "r²SCAN+rVV10", "starting_structure": "a calculated one from the Alexandria database"}, "values": {"band_gap_eV": 4.17, "gap_type": "indirect", "valence_top_at": "L", "conduction_bottom_at": "Γ", "least_direct_gap_eV": 4.59, "least_direct_gap_at": "Γ", "band_gap_with_spin_orbit_eV": 4.12, "least_direct_gap_with_spin_orbit_eV": 4.55}, "ground_state": {"method": "r²SCAN+rVV10", "program": "dft", "energy_above_hull_meV_per_atom": 31, "band_gap_eV": 3.34, "band_gap_with_spin_orbit_eV": 3.29, "magnetic_order": "none"}, "notes_on_the_results": {"on_the_method": {"known_error": "In our tests on ten ionic halides to which it gave 4 to 6 eV, HSE06 was 1.1 to 2.6 eV narrower than the measured band gap."}}, "run_times": {"this_property": ["HSE06 single point with band energies, 2 runs (10 atoms, 16 k-points): 8 s (bands at 1 k-point) and 25 s (bands at 3 k-points) on 16 vCPUs (Intel Xeon).", "HSE06+SOC single point with band energies (10 atoms, 16 k-points, bands at 1 k-point): 34 s on 16 vCPUs (AMD EPYC).", "Together these used 18 vCPU-minutes."]}}